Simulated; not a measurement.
{"formula": "Ho2Pt", "space_group": "Pnma", "property": "relaxed structure and formation energy", "method": {"name": "r²SCAN", "program": "our DFT code", "known_error": "On compounds of trivalent lanthanides with 4f in the core in our tests, it missed measured volumes by 1.5% and five formation enthalpies by 0.1 eV per atom on average. Its competing phases and elements may have used one too. Put on one zero, their energies agreed within 0.13 meV per atom in nine of ten, but about one magnetic run in fifty ended in another state."}, "notes": ["A learned potential took the relaxation's first steps, and DFT finished it. No distortion of lower symmetry was looked for, except any that an order of spins or orbitals brings, so the crystal may be unstable against one.", "The values with spin–orbit coupling rest on a further run, with no atom moved. All the others leave it out. The coupling's change in the states at the Fermi level is from a coarse mesh of k-points, which in our tests left it up to 0.06 per eV per atom off.", "The hull is built from a list of measured and predicted phases of these elements, in the same method. Most of those were relaxed by a learned potential and then loosely by DFT, which in a few left the potential's cell as it was.", "The states at the Fermi level are averaged over about 0.1 eV.", "A label such as Ho1 counts that element's sites, in the structure's order.", "Our list of phases has no other structure of this formula, so none was compared.", "Ho is calculated as trivalent, with its 4f electrons held in the core, so their moment and levels are left out. Its PAW file is pslibrary's, regenerated with an added f projector that was set by agreement with VASP.", "Its values with spin–orbit coupling are our DFT code's without it, plus the changes that VASP finds in r²SCAN, since our DFT code can't add it with our PAW files that hold 4f electrons in the core."], "structure": {"cell": {"a": 7.062, "b": 4.743, "c": 8.697}, "sites": [["Ho", "4c", 0.0084, 0.25, 0.1673], ["Ho", "4c", 0.1436, 0.25, 0.5817], ["Pt", "4c", 0.2412, 0.25, 0.9085]], "relaxed_in": "r²SCAN", "before_relaxation": {"source": "a calculated one from the Materials Project", "space_group": "Pnma", "cell": {"a": 7.081, "b": 4.735, "c": 8.723}, "sites": [["Ho", "4c", 0.0089, 0.25, 0.1669], ["Ho", "4c", 0.1433, 0.25, 0.5812], ["Pt", "4c", 0.241, 0.25, 0.9076]]}}, "values": {"formation_energy_eV_per_atom": -1.058, "energy_above_hull_meV_per_atom": 0, "band_gap_eV": 0.0, "states_at_fermi_level_per_eV_per_atom": 0.86, "unenhanced_sommerfeld_coefficient_mJ_per_K2_per_mol_of_atoms": 2.04, "density_g_per_cm3": 11.97, "volume_Å3_per_atom": 24.27, "magnetic_order_without_4f_moments": "none", "formation_energy_with_spin_orbit_eV_per_atom": -1.05, "band_gap_with_spin_orbit_eV": 0.0, "states_at_fermi_level_with_spin_orbit_per_eV_per_atom": 0.88, "dimensions_of_bonding": 3, "is_polar": false, "nearest_neighbours_Å": {"Ho–Pt": 2.79}, "neighbours": {"Ho1": "3 Pt (1 at 2.79 and 2 at 3.03 Å) and 10 Ho at 3.37 to 3.81 Å [2 more Pt at 3.63 Å]", "Ho2": "4 Pt (1 at 2.84 and 3 at 2.92 Å) and 8 Ho at 3.37 to 3.73 Å", "Pt": "7 Ho at 2.79 to 3.03 Å"}, "lowest_mixture_of_other_formulas": [{"formula": "Ho5Pt3", "space_group": "P4/ncc", "share_of_atoms": 0.533, "formation_energy_eV_per_atom": -1.148, "structure_is_from": "Alexandria"}, {"formula": "Ho5Pt2", "space_group": "C2/c", "share_of_atoms": 0.467, "formation_energy_eV_per_atom": -0.899, "structure_is_from": "Alexandria"}], "energy_above_that_mixture_meV_per_atom": -27}, "notes_on_the_results": {"notes": ["The formation energy is relative to hcp Ho (with weak ferromagnetic 5d moments in r²SCAN; another order or stacking of that metal may lie slightly lower) and fcc Pt.", "The relaxed crystal is itself among the listed phases, one from the Materials Project, and the Materials Project or the COD lists a sample in its space group.", "Formation energies here have false steps from one lanthanide to the next. The energy above the hull mostly cancels these steps. These calculations overstate the lanthanides' contraction. In our r²SCAN tests against measured cells, insulators' volumes were typically 2% too large with Pr or Nd and 1 to 2% too small with Dy to Tm, against 0.5% too large with Y, La or Lu.", "No lower state came from starting with parallel or opposed spins.", "In r²SCAN the crystal came out without moments, but a metal with much Ho can have a lower state with weak 5d moments, as the element has. Its formation energy, and any height above the hull, would then be slightly too high."]}, "run_times": {"relaxation_and_ground_state": ["The learned potential PET-OMat, first guess at the structure, which DFT may not use (12 atoms): 8 s on 4 vCPUs (Intel Xeon).", "Our DFT code, r²SCAN single point, 13 runs (12 atoms): from 14 s (120 k-points, light settings) to 50 s (120 k-points, spin-polarised, light settings) on 4 vCPUs (AMD EPYC), summing to 7.2 min.", "Our DFT code, r²SCAN single point, 5 runs (12 atoms, 120 k-points, spin-polarised, light settings): 12 to 16 s each on 16 vCPUs (AMD EPYC), summing to 68 s.", "Our DFT code, r²SCAN relaxation (12 atoms, 144 k-points, 5 steps): 14 s on 16 vCPUs (AMD EPYC).", "Our DFT code, r²SCAN single point with band energies (12 atoms, 144 k-points, bands at 162 k-points): 19 s on 16 vCPUs (AMD EPYC)."]}}